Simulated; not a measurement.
{"formula": "Hg2P2O7·2H2O", "space_group": "P-1", "property": "point defect", "of": {"defect": "H vacancy", "site": ["H", "2i", 0.4246, 0.9646, 0.2493]}, "method": {"name": "HSE06 supercell at one k-point, with the atoms held where r²SCAN left them after a search in PBEsol, and corrected for its size", "program": "VASP 6.6.1, with our DFT code for the band gap and the permittivities, and pydefect 0.10.1 for the correction", "known_error": "This sort of defect wasn't checked systematically, but donors' levels deeper than 0.1 eV were 0.3 eV from measured ones on average, and anion vacancies' 0.5 eV; it binds localised holes less deeply than our study in r²SCAN, by up to 2 eV in the widest gaps."}, "notes": ["Only the nearest neighbours are listed, so longer bonds may be left out.", "The remaining notes are on the crystal's structure and ground state.", "The gap in r²SCAN is typically 20 to 30% too narrow, by our tests."], "caution": "Some of these results are doubtful; see the notes after them.", "structure": {"cell": {"a": 6.949, "b": 7.444, "c": 7.968, "alpha": 84.65, "beta": 75.13, "gamma": 72.69}, "sites": [["Hg", "2i", 0.1938, 0.2275, 0.0246], ["Hg", "2i", 0.2571, 0.6398, 0.255], ["H", "2i", 0.1737, 0.279, 0.5143], ["H", "2i", 0.189, 0.1088, 0.6444], ["H", "2i", 0.2051, 0.0384, 0.3721], ["H", "2i", 0.4246, 0.9646, 0.2493], ["P", "2i", 0.2244, 0.5351, 0.6875], ["P", "2i", 0.3306, 0.7965, 0.86], ["O", "2i", 0.0072, 0.4321, 0.2269], ["O", "2i", 0.1171, 0.1725, 0.555], ["O", "2i", 0.1622, 0.7646, 0.018], ["O", "2i", 0.2718, 0.4866, 0.4975], ["O", "2i", 0.2746, 0.7331, 0.694], ["O", "2i", 0.2783, 0.9738, 0.2605], ["O", "2i", 0.3109, 0.0068, 0.8211], ["O", "2i", 0.3613, 0.3874, 0.7841], ["O", "2i", 0.4526, 0.315, 0.1316]], "relaxed_in": "r²SCAN", "starting_structure": "a measured one from the Crystallography Open Database"}, "values": {"host_band_gap_eV": 3.77, "stable_charges": null, "transition_levels": [{"charges": "+2/+1", "above_valence_band_eV": null, "below_conduction_band_eV": null}, {"charges": "+1/0", "above_valence_band_eV": null, "below_conduction_band_eV": null}, {"charges": "0/-1", "above_valence_band_eV": 1.18, "below_conduction_band_eV": 2.59}]}, "ground_state": {"method": "r²SCAN", "program": "our DFT code", "energy_above_hull_meV_per_atom": 5, "magnetic_order": "none"}, "notes_on_the_results": {"notes": ["Charges from +3 to −1 were calculated, in a supercell of 102 atoms whose images lie 10.4 Å apart. There, at one mean-value k-point, away from Γ, VASP relaxed about 20 defect structures with PBEsol, and then, with r²SCAN, the best at each charge that the defect held. A relaxation stops, often at its first step in the second functional, once it is predicted to gain under 4 meV more in the first or 8 meV in the second, and that gain is counted. One that runs out of steps may have up to 50 meV left. The size correction (after Kumagai and Oba) uses a static permittivity of 7.5 to 12.1 by axis. Of three sites it is on the one that is lowest at a charge of −1, by 0.02 and 0.10 eV in PBEsol. Its other charges were started only there, and on another site its levels may differ. Of the four sites that H has, only three were calculated.", "VASP then ran HSE06 on five of the defect's structures and on the perfect cell, with the atoms held. Those are the states that were stable in r²SCAN or might become so, and the hybrid hasn't tested any other charge. The valence-band top is the perfect cell's highest level, moved by r²SCAN's step from its k-point to the true top, and the gap of 3.8 eV is HSE06's by our DFT code. These values leave out spin–orbit coupling, which narrows the ground state's gap by 0.03 eV.", "The study in r²SCAN has these doubts. The closed shell at a charge of +1 came out unstable beside a stable open one, from whose structure it wasn't started. So a lower form or spin of it may have been missed, and its energy and levels aren't settled. By this method a hole also traps itself in the perfect crystal, by 0.68 eV, so no more than the rest of its depth binds it to the defect. The hybrid ran only on its structures, so a level beside a charge of +1 isn't settled here either.", "As the Fermi level rises through the gap, the defect's charge seems to go from +2 to +1, then 0, then −1. (+2/+1) isn't settled, and came out 0.76 eV above the valence-band top and 3.02 eV below the conduction-band bottom. (+1/0) isn't settled, and came out 1.09 eV above the valence-band top and 2.68 eV below the conduction-band bottom. (0/−1) lies 1.18 eV above the valence-band top and 2.59 eV below the conduction-band bottom.", "Counting from the valence-band top, the study from r²SCAN's energies, in the same gap, has (+2/0) unsettled at 0.55 eV; (0/−1) at 1.75 eV. That study's energy at a charge of 0 isn't plain r²SCAN's, whose self-interaction tends to spread a carrier. The trapped hole's energy is taken from its orbital, as calculated in the same structure without that carrier. Not all of that study's levels are settled.", "At a charge of −1, its nearest O (at first 0.98 Å away) moves about 0.35 Å outwards. At a charge of 0, with one unpaired electron and 94% of the atoms' spin on one O, its nearest O (at first 0.98 Å away) moves about 0.4 Å outwards. At a charge of +1, one H atom nearby moves 1.6 Å, to lie between two empty sites, and then has 1 O at 0.97 Å, while one other H atom moves 0.8 Å, and two O have formed a bond of 1.48 Å. At a charge of +2, with one unpaired electron and 62% of the atoms' spin on one O, one O atom nearby moves 1.9 Å, into the empty site, and then has 1 O at 1.36 Å, while one other O atom moves 1.1 Å towards the site.", "At a charge of +2, HSE06 leaves a force of 1.4 eV/Å, net of any in the perfect cell, on an atom, so that state might gain up to some tenths of an eV by relaxing. With self-interaction taken out, the study in r²SCAN traps a hole 1.75 eV from the valence-band top, at a charge of 0. Methods can differ by half an eV or more on such a carrier, even on one structure.", "HSE06 often makes so wide a gap too narrow, by a few tenths of an eV or, in the widest, by over 2 eV, so levels may lie further from one edge or both than is given, and one just inside the true gap may be missed.", "At positive charges the search also started with the atom that has lost its H bonded to a neighbouring one. The sites were compared without such starts, which only the reported one had. Where that left a charge with several likely forms, r²SCAN relaxed each, and chose among them. At +1 the hybrid was also run on a form or spin that lay a little higher, and took the lower by its own energies. A lower form that none of the starts leads to isn't ruled out."]}, "run_times": {"this_property": ["Our DFT code, r²SCAN single point, 2 runs (34 atoms): 8 s (36 k-points) and 19 s (120 k-points) on 16 vCPUs.", "Our DFT code, HSE06 single point with band energies (34 atoms, 36 k-points, bands at 1 k-point): 2.5 min on 32 vCPUs (AMD EPYC).", "Our DFT code, r²SCAN single point with band energies (34 atoms, 60 k-points, bands at 4 k-points): 10 s on 16 vCPUs (AMD EPYC).", "Our DFT code, r²SCAN DFPT Γ-point phonons, permittivity and Born charges with their ground state (34 atoms, 48 k-points, further k-points of its own for the field's response): 2.9 min on 16 vCPUs (AMD EPYC).", "pydefect, finite-size charge corrections, 29 runs: 2 to 6 s each on 4 vCPUs, summing to 94 s.", "Its runs, timed or not, include those on the perfect crystal, and the semilocal search for the defect's structures."]}}